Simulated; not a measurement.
{"formula": "RbGd3F10", "space_group": "P6_3mc", "property": "orbital make-up of the electronic states", "method": {"name": "r²SCAN, with Löwdin's projections of the states", "program": "our DFT code", "known_error": "In our tests on 61 crystals, our DFT code and VASP agreed within 0.05 eV on a centre and 1 point on a share nine times in ten, but another choice of orbitals often changes a share by 10 to 60% of itself, and typically moves a centre by 0.1 eV, or by 0.3 for an early metal's d and 0.7 for a metal's p."}, "notes": ["Our DFT code projects the states on free atoms' orbitals, made orthogonal by Löwdin's method, and our own script averages over energy, so counts and shares are approximate.", "A shell's centre is the mean energy of the middle 80% of its filled states, over all its element's atoms, and its marks are the means around their 10% and 90% points. Its count includes its share of the bonds, so a formally empty shell has one too.", "What a shell has below the lowest energy that is counted, as in the 2s bands of N, O and F, is left out, so its count can be short.", "r²SCAN puts Gd's filled 4f states about 3 eV too high, and its empty ones too low.", "Energies are from the valence-band top, and states are counted down to −12 eV, or −17 for Rb 4p. A shell may have gaps between its marks, so its centre is a mean and needn't be a level. Weight in a distant band can pull a mark far out, and the centre too.", "The shares of the highest filled and the lowest empty state are means over any states that are degenerate with them. Those within 0.3 eV can differ, since a flatter band nearby can outweigh that state.", "The rest of the states lies in shells that aren't named, such as most elements' outer s, or in no orbital, as between the atoms. Most metals' empty p shells aren't projected on, so their neighbours' counts and shares take in part of that weight.", "The d shell of Gd is wide enough to take in part of the neighbours' states, so its weight in the filled states can be too high.", "These states are calculated without spin–orbit coupling, which would split Gd 4f and Rb 4p.", "The remaining notes are on the crystal's structure and ground state.", "The gap of a halide in r²SCAN is typically 25 to 35% too narrow, by our tests.", "r²SCAN can choose the wrong magnetic order, or give one to a crystal that really has none."], "caution": "The crystal's structure or ground state is in some doubt; see the notes after the results.", "structure": {"cell": {"a": 8.334, "c": 13.619}, "sites": [["Rb", "2a", 0, 0, 0], ["Rb", "2b", "1/3", "2/3", 0.2528], ["Gd", "6c", 0.1741, 0.8259, 0.7466], ["Gd", "6c", 0.4939, 0.5061, 0.507], ["F", "2b", "1/3", "2/3", 0.4617], ["F", "2b", "1/3", "2/3", 0.7956], ["F", "6c", 0.1103, 0.8897, 0.2133], ["F", "6c", 0.1842, 0.8158, 0.5709], ["F", "6c", 0.222, 0.778, 0.0442], ["F", "6c", 0.4807, 0.5193, 0.682], ["F", "12d", 0.0028, 0.3373, 0.8767]], "relaxed_in": "r²SCAN", "starting_structure": "a measured one from the Crystallography Open Database"}, "values": {"filled_shells": {"Rb 4p": {"electrons_per_atom": 6.0, "centre_eV": -6.73, "lower_mark_eV": -6.9, "upper_mark_eV": -6.4}, "Gd 5d": {"electrons_per_atom": 0.9, "centre_eV": -2.33, "lower_mark_eV": -3.1, "upper_mark_eV": -1.0}, "Gd 4f": {"electrons_per_atom": 7.0, "centre_eV": -0.61, "lower_mark_eV": -1.6, "upper_mark_eV": -0.2}, "F 2p": {"electrons_per_atom": 5.6, "centre_eV": -1.53, "lower_mark_eV": -2.8, "upper_mark_eV": -0.3}}, "shares_within_0.3_eV_of_the_valence_band_top_percent": {"F 2p": 54, "Gd 4f": 45, "Gd 5d": 1, "the rest": 1}, "shares_within_0.3_eV_of_the_conduction_band_bottom_percent": {"Gd 4f": 98, "F 2p": 1, "Gd 5d": 1}, "shares_of_the_highest_filled_state_percent": {"F 2p": 61, "Gd 4f": 38, "Gd 5d": 1, "the rest": 1}, "shares_of_the_lowest_empty_state_percent": {"Gd 4f": 97, "Gd 5d": 1, "F 2p": 1, "the rest": 1}}, "ground_state": {"method": "r²SCAN", "program": "our DFT code", "energy_above_hull_meV_per_atom": 0, "magnetic_order": "antiferromagnetic", "kind_of_order_is_decided_in_this_method": false}, "notes_on_the_results": {"notes": ["The highest energy at which Rb 4p holds most of the states is −6.58 eV, and the next band begins 3.30 eV above that.", "The remaining notes are on the crystal's structure and ground state.", "The magnetic order is undecided, since the lowest states are too close to rank with confidence."]}, "run_times": {"this_property": ["Our DFT code, r²SCAN single point with density of states (56 atoms, 48 k-points, 256-point k-mesh for the density of states, spin-polarised): 25 min on 16 vCPUs (Intel Xeon)."]}}